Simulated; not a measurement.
{"formula": "C24H28LiN8S4Sm", "space_group": "I-4", "property": "orbital make-up of the electronic states", "method": {"name": "r²SCAN+rVV10, with Löwdin's projections of the states", "program": "our DFT code", "known_error": "In our tests on 61 crystals, our DFT code and VASP agreed within 0.05 eV on a centre and 1 point on a share nine times in ten, but another choice of orbitals often changes a share by 10 to 60% of itself, and typically moves a centre by 0.1 eV, or by 0.3 for an early metal's d and 0.7 for a metal's p."}, "notes": ["Our DFT code projects the states on free atoms' orbitals, made orthogonal by Löwdin's method, and our own script averages over energy, so counts and shares are approximate.", "A shell's centre is the mean energy of the middle 80% of its filled states, over all its element's atoms, and its marks are the means around their 10% and 90% points. Its count includes its share of the bonds, so a formally empty shell has one too.", "What a shell has below the lowest energy that is counted, as in the 2s bands of N, O and F, is left out, so its count can be short.", "Energies are from the valence-band top, and states are counted down to −12 eV. A shell may have gaps between its marks, so its centre is a mean and needn't be a level. Weight in a distant band can pull a mark far out, and the centre too.", "The shares of the highest filled and the lowest empty state are means over any states that are degenerate with them. Those within 0.3 eV can differ, since a flatter band nearby can outweigh that state.", "The rest of the states lies in shells that aren't named, such as most elements' outer s, or in no orbital, as between the atoms. Most metals' empty p shells aren't projected on, so their neighbours' counts and shares take in part of that weight.", "The d shell of Sm is wide enough to take in part of the neighbours' states, so its weight in the filled states can be too high.", "The remaining notes are on the crystal's structure and ground state.", "Sm is calculated as trivalent, with its 4f electrons held in the core, so their moment and levels are left out. Its PAW file is pslibrary's, regenerated with an added f projector that was set by agreement with VASP.", "Sm's empty 4f level may really lie below the conduction band, and narrow the gap.", "The gap in r²SCAN+rVV10 is usually too narrow, unless a real 4f level lies inside it."], "caution": "The crystal's structure or ground state is in some doubt; see the notes after the results.", "structure": {"cell": {"a": 10.582, "c": 12.701}, "sites": [["Li", "2a", 0, 0, 0], ["Sm", "2c", 0, 0.5, 0.25], ["C", "8g", 0.0296, 0.1517, 0.798], ["C", "8g", 0.0648, 0.1604, 0.6929], ["C", "8g", 0.099, 0.807, 0.8303], ["C", "8g", 0.081, 0.7717, 0.1603], ["C", "8g", 0.1103, 0.7793, 0.4492], ["C", "8g", 0.1166, 0.8169, 0.3366], ["N", "8g", 0.0794, 0.734, 0.2628], ["N", "8g", 0.1089, 0.1068, 0.8717], ["H", "8g", -0.001, 0.1954, 0.6348], ["H", "8g", 0.0233, 0.7269, 0.4643], ["H", "8g", 0.0994, 0.7043, 0.8399], ["H", "8g", 0.1275, 0.8465, 0.9057], ["H", "8g", 0.1685, 0.8309, 0.77], ["H", "8g", 0.1163, 0.8626, 0.4994], ["H", "8g", 0.1883, 0.7161, 0.4695], ["S", "8g", 0.0449, 0.6561, 0.0704]], "relaxed_in": "r²SCAN+rVV10", "starting_structure": "a measured one from the Crystallography Open Database"}, "values": {"filled_shells": {"Sm 5d": {"electrons_per_atom": 1.5, "centre_eV": -2.08, "lower_mark_eV": -6.4, "upper_mark_eV": -0.7}, "C 2p": {"electrons_per_atom": 2.7, "centre_eV": -5.4, "lower_mark_eV": -9.0, "upper_mark_eV": -2.3}, "N 2p": {"electrons_per_atom": 3.6, "centre_eV": -4.36, "lower_mark_eV": -9.8, "upper_mark_eV": -1.4}, "H 1s": {"electrons_per_atom": 0.6, "centre_eV": -5.5, "lower_mark_eV": -8.9, "upper_mark_eV": -3.5}, "S 3p": {"electrons_per_atom": 4.4, "centre_eV": -1.41, "lower_mark_eV": -4.9, "upper_mark_eV": -0.2}}, "shares_within_0.3_eV_of_the_valence_band_top_percent": {"S 3p": 65, "C 2p": 17, "N 2p": 15, "H 1s": 1, "the rest": 2}, "shares_within_0.3_eV_of_the_conduction_band_bottom_percent": {"C 2p": 55, "Sm 5d": 18, "N 2p": 17, "H 1s": 7, "the rest": 3}, "shares_of_the_highest_filled_state_percent": {"S 3p": 58, "C 2p": 24, "N 2p": 16, "Sm 5d": 1, "H 1s": 1, "the rest": 1}, "shares_of_the_lowest_empty_state_percent": {"C 2p": 56, "Sm 5d": 17, "N 2p": 15, "H 1s": 8, "the rest": 3}}, "ground_state": {"method": "r²SCAN+rVV10", "program": "our DFT code", "energy_above_hull_meV_per_atom": 163, "magnetic_order_without_4f_moments": "none"}, "notes_on_the_results": {"notes": ["The remaining notes are on the crystal's structure and ground state.", "The crystal's relaxation moved far from the starting structure.", "Its volume ends 12% smaller and its cell's c ends 8% shorter than in the measured structure from which it began, which is beyond the usual error.", "The crystal's strongest bonds, judged by their lengths, formed separate groups or atoms before its relaxation, and now form a three-dimensional network."]}, "run_times": {"this_property": ["Our DFT code, r²SCAN+rVV10 single point with density of states (66 atoms, 4×4×4 k-mesh, 8×8×8 k-mesh for the density of states): 2.8 min on 16 vCPUs (AMD EPYC)."]}}